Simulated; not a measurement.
{"formula": "InTaO4", "space_group": "P2/c", "property": "the elastic constants, and the bulk, shear and Young's moduli", "method": {"name": "small strains, starting from the crystal as relaxed in rVV10", "program": "VASP 6.6.1", "run_in": "rVV10", "as_run": ["VASP strained the relaxed crystal, in rVV10."], "in_general": "The cell is strained slightly along each independent direction, its atoms are relaxed, and the elastic constants are read from the stresses, in the ground state's own method and magnetic order. The moduli are Hill's means for a dense polycrystal at 0 K. They say how a perfect crystal gives at first, and nothing of when it yields or breaks. Our DFT code, VASP or ABINIT gives the forces and stresses, and our own scripts fit the constants to them. Outside our DFT code they also relax the atoms, and they correct VASP's stress for its cutoff."}, "notes": ["VASP strained the relaxed crystal, in rVV10."], "structure": {"cell": {"a": 4.893, "b": 5.89, "c": 5.245, "beta": 91.24}, "sites": [["In", "2e", 0, 0.1775, 0.25], ["Ta", "2f", 0.5, 0.673, 0.25], ["O", "4g", 0.2414, 0.1198, 0.5992], ["O", "4g", 0.2852, 0.3978, 0.0631]], "relaxed_in": "rVV10", "starting_structure": "a measured one from the Crystallography Open Database"}, "values": {"bulk_modulus_in_GPa": 169, "shear_modulus_in_GPa": 68, "Young's_modulus_in_GPa": 179}, "notes_on_the_results": {"notes": ["Elastic constants in GPa (atoms relaxed under strains of about 1%, x along a and y in the plane of a and b): C₁₁ = 239, C₁₂ = 141, C₁₃ = 138, C₂₂ = 236, C₂₃ = 106, C₃₃ = 279, C₄₄ = 72.7, C₅₅ = 87.1, C₆₆ = 66.3, C₁₅ = 3.9, C₂₅ = −5.9, C₃₅ = 16.8, C₄₆ = −8.2.", "A polycrystal, by Hill's mean: bulk modulus 169 GPa, shear modulus 67.7 GPa, Young's modulus 179 GPa, Poisson's ratio 0.32."]}, "run_times": {"this_calculation": ["The learned potential PET-OMat, finite-difference Hessian to precondition DFT's relaxation, 9 runs (12 atoms): 8 to 10 s each on 4 vCPUs (AMD EPYC), summing to 83 s.", "VASP, rVV10 relaxation in a fixed cell for the elastic constants, 9 runs (12 atoms, 120 k-points): from 3.1 min (2 steps) to 7.9 min (4 steps) on 16 vCPUs, summing to 46 min.", "Together these used 12 vCPU-hours."]}}